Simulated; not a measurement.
{"formula": "CuSbOSe", "space_group": "Pmc2_1", "property": "effective masses", "method": {"name": "r²SCAN without spin–orbit coupling or phonons, as the bare bands' conductivity masses, averaged over each edge's carriers at 300 K", "program": "The DFT code and BoltzTraP2 26.3.1"}, "notes": ["A carrier's mass is the harmonic mean over directions.", "The distance to the next band is the least at one k-point, among the states within 0.1 eV of the edge.", "Spin–orbit coupling on its heavy atoms can change the masses markedly.", "Coordinates of k are in the reciprocal axes of the conventional cell.", "The remaining notes are on the crystal's structure and ground state.", "r²SCAN puts Cu's and Ag's filled d levels too high, so such a compound's gap is typically 0.6 to 1.1 eV too narrow, and can close."], "caution": "Some of these results are doubtful; see the notes after them.", "structure": {"cell": {"a": 10.678, "b": 9.776, "c": 5.69}, "sites": [["Cu", "4c", 0.1265, 0.0341, 0], ["Cu", "4c", 0.3277, 0.0353, 0.3132], ["Sb", "2a", 0, 0.3343, 0.6954], ["Sb", "2b", 0.5, 0.3223, 0.5722], ["Sb", "4c", 0.254, 0.4012, 0.1265], ["O", "4c", 0.1428, 0.4725, 0.8238], ["O", "4c", 0.3655, 0.4572, 0.4497], ["Se", "2a", 0, 0.2213, 0.1126], ["Se", "2b", 0.5, 0.1701, 0.1922], ["Se", "4c", 0.2327, 0.1614, 0.6435]], "relaxed_in": "r²SCAN", "starting_structure": "a calculated one from the Open Quantum Materials Database"}, "values": {"electron_mass_mₑ": 0.58, "electron_masses_by_direction_mₑ": {"along a": 0.42, "along b": 0.62, "along c": 0.85}, "electron_density_of_states_mass_mₑ": 0.61, "effective_density_of_conduction_states_at_300_K_per_cm3": 1.2e+19, "conduction_bottom_at": "zone-boundary point k = (0.5, 0.5, 0)", "distance_to_the_next_conduction_band_eV": 0.12, "hole_mass_mₑ": 1.5, "hole_masses_by_direction_mₑ": {"along c": 1.2, "along a": 1.6, "along b": 2.1}, "hole_density_of_states_mass_mₑ": 1.4, "effective_density_of_valence_states_at_300_K_per_cm3": 4.1e+19, "valence_top_at": "zone-boundary point k = (0.5, 0.5, 0)", "distance_to_the_next_valence_band_eV": 0.26}, "ground_state": {"method": "r²SCAN", "program": "dft", "energy_above_hull_meV_per_atom": 56, "magnetic_order": "none"}, "notes_on_the_results": {"notes": ["The gap of these bands, 0.68 eV, is well under HSE06's with spin–orbit coupling, 1.24, so their edges may be other states than the real ones, or have other shapes."], "on_the_method": {"known_error": "These bands' gap is far from HSE06's, which our tests don't cover, and a light band's mass can then be off by a factor of two or more."}}, "run_times": {"this_property": ["r²SCAN single point with band energies, 6 runs (32 atoms, 54 k-points): from 36 s (bands at 24 k-points) to 5.7 min (bands at 320 k-points) on 16 vCPUs, summing to 19 min.", "BoltzTraP2, band interpolation and Boltzmann transport (32 atoms, 6 bands, 550 irreducible k-points): 8 s on 4 vCPUs (Intel Xeon).", "Together these used 4.9 vCPU-hours."]}}